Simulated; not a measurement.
{"fragment": "Si2Cl6", "formula": "Si2Cl6", "covered_by": "CH3CH(CH3)O*, 5 in the cell, or 3.7 a nm²", "face": "C54-TiSi₂(111)", "about": "Part of a network of reactions for the thermal atomic layer deposition of TiSi2 on itself. The slab was cut from the crystal at rev-vdW-DF2's lattice (a = 4.805, b = 8.267, c = 8.541 Å), and is 6.9 Å thick, with its lowest 42% of atoms held and Si outermost. In rev-vdW-DF2 it had the lowest surface energy of 26 endings of 9 low-index faces that aren't polar, each in its smallest cell, at chemical potentials midway between those of the film's equilibria with its two neighbouring solids. In rev-vdW-DF2's tests of this slab with Cl, CO and an adatom, a finer k-mesh than the energies' moved an energy of adsorption by up to 0.01 eV (1.1%), a wider cell (where the site was the same) by 0.006 eV (0.5%), and more held layers by 0.04 eV (3.5%), where the percentages are of those energies' mean size. The film is taken to be this form of the crystal, though it may grow in another, or be amorphous.", "method": "Plane-wave PAW DFT in our DFT code. rev-vdW-DF2 made the structures and vibrations, from starts that learned potentials proposed, and r²SCAN+rVV10, optB88-vdW and RPBE are single points on those structures. optB88-vdW is close kin to rev-vdW-DF2, so their agreement shows little. RPBE has no dispersion, so it binds large fragments too weakly, to the slab and to each other. A star marks what is adsorbed. Energies are electronic, with no zero-point energy unless they say so. PET-MAD ran with D3 dispersion. The slab is Ti24Si48, with its lowest 30 atoms held, in a cell of 1.36 nm² by 27.5 Å, with a dipole correction. Its k-mesh is 2×2 shifted for structures and 3×3 for energies, which are extrapolated from a Gaussian smearing of 0.2 eV. Each energy had a search for lower electronic states. rev-vdW-DF2's also tested for a magnet, and the other methods have spin only where it found one. In a bond or a structure the slab's atoms are marked (s) and the layer's (l), and z is from the slab's highest atom under the layer alone. Atoms count as bonded within 1.22 times the sum of their covalent radii plus 0.1 Å, and hollows of different stacking aren't told apart. Wavenumbers are with the slab held still, so by the reduced mass the stretch of a bond to one of its atoms is too low, by up to about half where that atom is much the lighter. The layer is held still too, so the stretch of a heavy atom's bond to one of its light atoms can be several times too low. The layer's copies are spectators, and whatever the equation names is added to them. Every structure has that same count, which stay whole on the slab but are arranged anew, and its energy is taken against the layer alone, as its own search arranged it, which needn't be the lowest way. What is added can squeeze the spectators into the rest of a small cell, which can cost more than on a wide face at this coverage. Only a metal atom that is added, bare or in a complex, may bond to spectators, and not if one of its ligands is their like. Any other bond to one counts as another species, and so as another step. Whether such a layer would form, or last at a process's temperature, isn't tested here.", "the_layer_alone_in_rev-vdW-DF2": {"copies_by_their_bonds": {"O to 1 Si and 1 Ti": 3, "O to 1 Si": 2}, "it_rebuilds_the_face": "It moves atoms of the slab by up to about 1.1 Å."}, "known_errors": ["Against 9 binding energies of H, O and small molecules on Ru, Rh and Ir, derived from measurements, the mean absolute error was 0.33 eV (29% of the mean size) in rev-vdW-DF2, 0.49 (43%) in r²SCAN+rVV10, 0.33 (29%) in optB88-vdW and 0.29 (25%) in RPBE. In rev-vdW-DF2, all of them were too strong. RPBE's error is mostly that of NH₃ and two alkanes, which it binds too weakly or not at all. In rev-vdW-DF2, 7 differences between them of over 0.2 eV (0.61 on average) were 25% off, and 100% had the right sign. So rev-vdW-DF2 missed our pass mark (0.2 eV and 25%, with differences under 50% off and 85% right in sign). Trends between faces are barely tested. No measured case had a halogen, a precursor or a large ligand, or was on Mo or a compound.", "That check is of clean faces. Among spectators only two values were checked, water's binding among O on Ru and CO's barrier to burning among O on Rh (with 0.44 of a layer, against the measured 0.5), and the mean absolute error was 0.18 eV (20% of the mean size) in rev-vdW-DF2, 0.33 (37%) in r²SCAN+rVV10, 0.18 (21%) in optB88-vdW and 0.27 (30%) in RPBE. These are too few for a pass.", "A lower arrangement may exist. A fragment that is no step's reactant has seldom had such a start.", "Of 161 random states and tops on covered faces, a search twice as long from another seed found one lower by over 0.1 eV for 29 (18%), by 1.12 eV at most, and only a higher one for 25. It found one for 1 of the 2 that had none.", "In 14 random cases with no spin in the narrower cells, VASP's r²SCAN+rVV10 gave the saddles' heights over their two ends within 0.008 eV of this program's on average (1.0% of their mean size), and 0.04 eV at worst."], "search": "The learned potential PET-MAD relaxed 112 starts, and then 64 changes to the lowest. The starts brought the free molecule down onto the layer or into a hole in it, or took its poses from the clean face, so a lower form may lie behind a barrier. Some were set aside, as one of the slab's atoms left its site (3 starts). Another learned potential relaxed the lowest again. DFT relaxed 4 of the proposed structures.", "reaction": "Si2Cl6(g) → Si2Cl6*", "its_energy_eV": {"covered": {"rev-vdW-DF2": -0.57, "r²SCAN+rVV10": -0.57, "optB88-vdW": -0.81, "RPBE": 0.27, "range": "1.08 eV, 195% of their mean size (0.24 eV without RPBE)", "signs": "differ, but only by RPBE's"}, "clean": {"rev-vdW-DF2": -0.49, "r²SCAN+rVV10": -0.5, "optB88-vdW": -0.65, "RPBE": 0.38}}, "rise_from_the_clean_face_eV": {"rev-vdW-DF2": -0.08, "r²SCAN+rVV10": -0.07, "optB88-vdW": -0.16, "RPBE": -0.11, "range": "0.09 eV, 86% of their mean size (0.09 eV without RPBE)", "signs": "agree"}, "in_rev-vdW-DF2": {"bonded": "it lies clear of the slab", "bonded_on_the_clean_face": "no bond to the slab", "bonds_to_the_slab_Å": "none, and the nearest contact is 3.89 Å", "own_bonds_Å": {"Cl1–Si2": 2.04, "Si2–Cl3": 2.05, "Si2–Cl4": 2.05, "Si2–Si5": 2.34, "Si5–Cl6": 2.05, "Si5–Cl7": 2.05, "Si5–Cl8": 2.05}, "bader_charge_e": -0.02, "bader_charges_e": {"Cl1": -0.72, "Si2": 2.14, "Cl3": -0.72, "Cl4": -0.72, "Si5": 2.14, "Cl6": -0.72, "Cl7": -0.71, "Cl8": -0.72}, "work_function_eV": {"the_layer_alone": 3.44, "with_it": 3.54}, "wavenumbers_cm-1": "13 16 21 26 28 35 44 62 71 115 119 125 164 167 195 198 228 328 431 561 562 572 576 591", "to_the_nearest_spectators_Å": ["Cl7–H(l) 2.80", "Cl6–H(l) 3.05", "Cl6–H(l) 3.20"], "structure_Å": "Cl1 0.00 0.00 6.30; Si2 -0.66 -1.93 6.24; Cl3 -0.79 -2.66 8.15; Cl4 -2.51 -2.01 5.36; Si5 0.80 -3.29 5.01; Cl6 0.67 -2.92 3.00; Cl7 0.28 -5.24 5.40; Cl8 2.73 -2.97 5.64; H(l) 1.11 -6.00 2.84; H(l) 1.55 -0.01 3.33; H(l) -1.21 -5.22 1.81"}, "notes_on_the_results": {"doubts": ["Si2Cl6*, with the layer, moves an atom of the slab by about 1.12 Å, so it doesn't simply lie on the face as that was cut."]}, "run_times": ["a search for a fragment's layers with the learned potential PET-MAD (204 atoms): 7,792 s on 16 vCPUs (AMD EPYC).", "anneals by molecular dynamics, and relaxations with a learned potential, and not DFT (127 atoms): 125 s on one shared H100.", "relaxations with a learned potential, and not DFT, 2 runs (127 to 135 atoms): 1 to 2 s each on one shared H100.", "rev-vdW-DF2 relaxation of a slab in our DFT code, 8 runs (127 to 135 atoms): 166 to 610 s each on 16 vCPUs (AMD EPYC, Intel Xeon).", "rev-vdW-DF2 single point on a slab in our DFT code, with a search for lower electronic states, 4 runs (127 to 135 atoms): 37 to 444 s each on 16 vCPUs (AMD EPYC, Intel Xeon).", "a search for a fragment's poses with the learned potential PET-MAD (80 atoms): 564 s on 16 vCPUs (AMD EPYC).", "a search for a fragment's poses among spectators with the learned potential PET-MAD (135 atoms): 1,229 s on 16 vCPUs (AMD EPYC).", "r²SCAN+rVV10 single point on a slab in our DFT code, with a search for lower electronic states, 2 runs (127 to 135 atoms): 133 to 202 s each on 16 vCPUs (AMD EPYC).", "optB88-vdW single point on a slab in our DFT code, with a search for lower electronic states, 2 runs (127 to 135 atoms): 53 to 70 s each on 16 vCPUs (AMD EPYC, Intel Xeon).", "RPBE single point on a slab in our DFT code, with a search for lower electronic states, 2 runs (127 to 135 atoms): 81 to 93 s each on 16 vCPUs (Intel Xeon).", "rev-vdW-DF2 force constants of an adsorbate by finite differences in our DFT code, 2 runs (135 atoms): 422 to 444 s each on 16 vCPUs (AMD EPYC)."]}